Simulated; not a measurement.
{"material": "amorphous Hf₀.₈Pr₀.₂O₁.₆₃N₀.₁₈ on AlGaAs₂", "family": "amorphous insulators on silicon, germanium and other cubic channels", "design": {"channel": "AlGaAs2", "host": "Hf", "guest": "Pr", "share": 0.2, "nitrogen": 0.1}, "what": "one cell of amorphous Hf₀.₈Pr₀.₂O₁.₆₃N₀.₁₈", "formula": "Hf28Pr7N7O56", "method": "Quenched from the melt with the learned potential PET-MAD, which also gave the vibrations, and relaxed with its cell in r²SCAN (our DFT code). The gap with vibrations is from one snapshot, so its difference from the gap at rest is noisy. A gap is at Γ. It passes over one filled level for every 20 anions, and up to as many empty ones that are spread over fewer than ten atoms. The optical permittivity is from r²SCAN in VASP.", "check_against_measurements": {"summary": "This method failed its check, against internal photoemission from one group on 12 channels and photoemission from seven groups on silicon. Between channels, a change in the insulator's conduction edge over the channel's valence edge was 0.68 eV off (root mean square), where 0.5 was allowed and predicting no change gives 0.70. A change of insulator was 0.69 eV off for electrons, against 0.64, and 0.87 for holes, against 0.92. Without silica, both were about twice as far off as predicting no change. Against internal photoemission, the conduction edges of insulators other than silica lay 0.5 eV too low on silicon, on average, and 0.5 eV too high on germanium. Barriers for holes were 0.7 eV too high on average, and Al₂O₃'s and HfO₂'s on silicon 0.9 to 2.3 eV too high. Nine of the alloy channels weren't compared, SiGe among them. The channel's gap, which the barrier for electrons subtracts, is unchecked, as are the density, the permittivity and the bonds.", "properties": {}}, "known_limit": "Where our DFT code holds a lanthanide's 4f shell in the core, it uses pslibrary's PAW files with an added f projector. That projector was set by agreement with VASP, so a repeat in VASP isn't wholly independent.", "caveats": ["The learned potential treated Pr as La. DFT has Pr with its 4f shell in the core, so the edges leave out any 4f levels.", "By our own rule, a cell is partly crystallised if its cations' strongest Bragg peak is over half a perfect crystal's. Glassy ones have 0.15 to 0.4 of it, and some lie between.", "The hybrid's gaps of these glasses can miss those of real films by about 2 eV either way. Silica's is 9.9 eV against a measured 8.9 (Afanas'ev and Stesmans, 2000)."], "quench_ps": 14.1, "partly_crystallised": false, "density_g_cm3": 8.512, "optical_permittivity_zz": 4.324, "gap_ev": {"r2scan": 3.909, "hse06": 4.77, "dielectric_dependent_pbe0": 5.366, "dielectric_dependent_pbe0_with_vibrations": 4.994}, "cations": {"Hf": {"anions_around": 6.143, "median_bond_angstrom": 2.12}, "Pr": {"anions_around": 6.857, "median_bond_angstrom": 2.475}}, "largest_force_left_ev_angstrom": 0.016, "structure_from_learned_potential": {"lattice_angstrom": [[11.1, 0.0, 0.0], [0.0, 11.1, 0.0], [0.0, 0.0, 11.1]], "sites_fractional": [["O", 0.5588, 0.8187, 0.9745], ["Hf", 0.0137, 0.439, 0.5797], ["Hf", 0.1523, 0.4677, 0.3047], ["N", 0.5367, 0.0505, 0.9463], ["Hf", 0.4238, 0.8892, 0.6613], ["Hf", 0.6538, 0.0848, 0.1606], ["O", 0.486, 0.32, 0.3923], ["O", 0.865, 0.9178, 0.2228], ["Pr", 0.575, 0.1729, 0.5311], ["O", 0.0345, 0.5615, 0.4336], ["O", 0.7952, 0.9901, 0.7536], ["O", 0.6965, 0.2534, 0.6752], ["O", 0.7527, 0.1295, 0.2993], ["N", 0.0814, 0.8219, 0.1102], ["Pr", 0.8354, 0.33, 0.3256], ["Hf", 0.8024, 0.6487, 0.9771], ["O", 0.597, 0.8723, 0.7239], ["O", 0.8711, 0.5447, 0.6176], ["O", 0.0869, 0.1288, 0.5897], ["Hf", 0.6769, 0.9383, 0.8895], ["O", 0.058, 0.0698, 0.1236], ["Hf", 0.7178, 0.8936, 0.5835], ["O", 0.5058, 0.0715, 0.2987], ["O", 0.8553, 0.8446, 0.4321], ["O", 0.9954, 0.375, 0.7524], ["O", 0.3174, 0.3062, 0.7355], ["O", 0.2605, 0.9638, 0.6053], ["O", 0.2996, 0.0478, 0.8536], ["O", 0.4155, 0.5748, 0.7936], ["Hf", 0.4964, 0.8929, 0.3477], ["N", 0.2707, 0.3482, 0.2234], ["Hf", 0.6321, 0.387, 0.0675], ["O", 0.3107, 0.2016, 0.5157], ["Hf", 0.1317, 0.678, 0.0128], ["N", 0.3396, 0.7435, 0.585], ["O", 0.3129, 0.2645, 0.9696], ["O", 0.4538, 0.1115, 0.6989], ["Hf", 0.2542, 0.1336, 0.6795], ["Hf", 0.9452, 0.9401, 0.0552], ["O", 0.0324, 0.0045, 0.904], ["O", 0.1346, 0.7316, 0.8376], ["Hf", 0.4571, 0.1958, 0.8645], ["Hf", 0.1615, 0.1228, 0.9735], ["O", 0.7536, 0.6817, 0.1363], ["Hf", 0.7485, 0.7838, 0.2836], ["Pr", 0.8928, 0.1785, 0.6922], ["O", 0.6539, 0.6268, 0.8734], ["Hf", 0.3109, 0.4254, 0.0631], ["O", 0.3362, 0.7435, 0.0448], ["O", 0.9754, 0.5782, 0.9991], ["Hf", 0.1771, 0.9531, 0.2203], ["Pr", 0.678, 0.4532, 0.732], ["O", 0.9837, 0.1814, 0.3433], ["N", 0.4744, 0.5108, 0.0666], ["O", 0.1404, 0.3565, 0.4537], ["O", 0.8009, 0.283, 0.104], ["Hf", 0.3962, 0.9235, 0.9646], ["Hf", 0.3433, 0.6835, 0.2276], ["O", 0.854, 0.8183, 0.9275], ["Pr", 0.987, 0.8634, 0.7525], ["O", 0.2152, 0.5106, 0.9284], ["O", 0.2851, 0.0103, 0.0772], ["Pr", 0.3487, 0.4127, 0.5479], ["O", 0.7922, 0.0502, 0.5218], ["Hf", 0.2712, 0.6594, 0.7338], ["O", 0.7697, 0.0222, 0.0282], ["Hf", 0.9075, 0.6786, 0.503], ["Hf", 0.2006, 0.8426, 0.4859], ["O", 0.9925, 0.4251, 0.212], ["Hf", 0.4863, 0.6508, 0.9393], ["Hf", 0.4045, 0.2253, 0.2665], ["Hf", 0.902, 0.0201, 0.3698], ["O", 0.5526, 0.4676, 0.5739], ["O", 0.6698, 0.4349, 0.2374], ["O", 0.7791, 0.4612, 0.9667], ["O", 0.2632, 0.1083, 0.2931], ["Hf", 0.1453, 0.1636, 0.4215], ["O", 0.2037, 0.573, 0.1521], ["N", 0.3067, 0.8408, 0.3174], ["Hf", 0.9352, 0.3913, 0.0468], ["O", 0.5396, 0.2363, 0.1339], ["N", 0.089, 0.9669, 0.3879], ["O", 0.1291, 0.189, 0.8026], ["O", 0.5715, 0.3298, 0.8937], ["Hf", 0.1626, 0.3707, 0.8215], ["O", 0.0667, 0.7634, 0.573], ["O", 0.5121, 0.712, 0.2662], ["O", 0.3703, 0.8104, 0.8205], ["O", 0.8991, 0.3151, 0.5297], ["O", 0.5183, 0.9661, 0.5174], ["O", 0.6333, 0.7992, 0.4369], ["O", 0.0772, 0.302, 0.987], ["Pr", 0.581, 0.5449, 0.3808], ["O", 0.7849, 0.623, 0.3774], ["O", 0.8271, 0.7707, 0.6492], ["O", 0.3085, 0.5616, 0.3634], ["O", 0.1821, 0.5031, 0.6732], ["O", 0.6264, 0.909, 0.2162]]}, "structure_after_r2scan": {"lattice_angstrom": [[10.658, -0.683, -0.108], [-0.683, 11.571, -0.001], [-0.108, -0.001, 11.082]], "sites_fractional": [["O", 0.5793, 0.777, 0.9467], ["Hf", 0.0004, 0.4568, 0.576], ["Hf", 0.141, 0.4651, 0.3289], ["N", 0.5615, 0.0186, 0.9301], ["Hf", 0.411, 0.9324, 0.6961], ["Hf", 0.6894, 0.0851, 0.1], ["O", 0.5215, 0.3287, 0.3407], ["O", 0.8626, 0.8913, 0.2069], ["Pr", 0.5339, 0.2046, 0.5324], ["O", 0.0218, 0.5686, 0.4302], ["O", 0.8271, 0.9762, 0.7374], ["O", 0.6968, 0.226, 0.6751], ["O", 0.7777, 0.0842, 0.2564], ["N", 0.1033, 0.8171, 0.1099], ["Pr", 0.8144, 0.2762, 0.3224], ["Hf", 0.8, 0.6302, 0.9911], ["O", 0.5935, 0.899, 0.696], ["O", 0.8665, 0.558, 0.6185], ["O", 0.0916, 0.1531, 0.5756], ["Hf", 0.694, 0.9097, 0.8634], ["O", 0.0715, 0.0546, 0.1268], ["Hf", 0.7388, 0.9036, 0.5716], ["O", 0.5453, 0.1193, 0.311], ["O", 0.8471, 0.8483, 0.4238], ["O", 0.967, 0.3797, 0.7446], ["O", 0.2863, 0.3358, 0.7515], ["O", 0.2145, 0.9779, 0.6578], ["O", 0.2748, 0.0951, 0.874], ["O", 0.4176, 0.5988, 0.7777], ["Hf", 0.4829, 0.9554, 0.3434], ["N", 0.2526, 0.3371, 0.2616], ["Hf", 0.618, 0.3903, 0.0162], ["O", 0.3219, 0.237, 0.5369], ["Hf", 0.1413, 0.6719, 0.0271], ["N", 0.3236, 0.7834, 0.6099], ["O", 0.317, 0.2433, 0.0419], ["O", 0.4347, 0.1193, 0.7205], ["Hf", 0.2375, 0.1596, 0.6927], ["Hf", 0.9585, 0.9102, 0.0499], ["O", 0.0408, 0.9937, 0.9053], ["O", 0.1168, 0.717, 0.8515], ["Hf", 0.4568, 0.1598, 0.9076], ["Hf", 0.1383, 0.1429, 0.9728], ["O", 0.732, 0.6734, 0.1393], ["Hf", 0.7112, 0.7907, 0.2798], ["Pr", 0.8974, 0.1752, 0.6715], ["O", 0.6319, 0.5572, 0.9154], ["Hf", 0.2749, 0.4069, 0.0929], ["O", 0.3555, 0.7182, 0.0679], ["O", 0.9712, 0.5743, 0.0363], ["Hf", 0.1985, 0.9546, 0.2186], ["Pr", 0.7143, 0.4169, 0.7195], ["O", 0.9948, 0.1853, 0.3437], ["N", 0.4669, 0.4726, 0.0843], ["O", 0.1387, 0.3741, 0.4837], ["O", 0.8163, 0.2321, 0.0699], ["Hf", 0.4462, 0.8867, 0.0204], ["Hf", 0.3422, 0.6859, 0.2642], ["O", 0.8552, 0.7893, 0.9207], ["Pr", 0.0077, 0.8579, 0.7475], ["O", 0.2428, 0.5249, 0.9408], ["O", 0.3511, 0.9994, 0.1056], ["Pr", 0.3533, 0.4504, 0.579], ["O", 0.8241, 0.0537, 0.503], ["Hf", 0.2689, 0.6859, 0.7471], ["O", 0.7969, 0.996, 0.9988], ["Hf", 0.8966, 0.6857, 0.4963], ["Hf", 0.2131, 0.8817, 0.498], ["O", 0.98, 0.4017, 0.2345], ["Hf", 0.4656, 0.6147, 0.9502], ["Hf", 0.4214, 0.2247, 0.2238], ["Hf", 0.9206, 0.0114, 0.3501], ["O", 0.5545, 0.4116, 0.5797], ["O", 0.7342, 0.4193, 0.1681], ["O", 0.7958, 0.4403, 0.9377], ["O", 0.2983, 0.1111, 0.3031], ["Hf", 0.1703, 0.1923, 0.4075], ["O", 0.2008, 0.5637, 0.175], ["N", 0.307, 0.8442, 0.3246], ["Hf", 0.9187, 0.3854, 0.0649], ["O", 0.5562, 0.2149, 0.0821], ["N", 0.1083, 0.9854, 0.3817], ["O", 0.0885, 0.2085, 0.8117], ["O", 0.5524, 0.3115, 0.8641], ["Hf", 0.1411, 0.397, 0.8223], ["O", 0.0605, 0.783, 0.5539], ["O", 0.5234, 0.6963, 0.2728], ["O", 0.3583, 0.835, 0.8495], ["O", 0.8691, 0.3334, 0.5164], ["O", 0.4228, 0.9938, 0.5101], ["O", 0.6169, 0.8756, 0.4201], ["O", 0.0908, 0.3351, 0.0039], ["Pr", 0.5972, 0.5132, 0.2892], ["O", 0.7494, 0.6458, 0.3787], ["O", 0.8199, 0.7713, 0.6382], ["O", 0.309, 0.5665, 0.3932], ["O", 0.1675, 0.5269, 0.6855], ["O", 0.579, 0.9148, 0.1723]]}, "run_times": ["r²SCAN and HSE06 on the channel's crystal in our DFT code (8 atoms): 41 s on 16 vCPUs (AMD EPYC).", "melt, quench and vibrations of the glass with PET-MAD, 6 runs (98 atoms): 1,016 to 1,277 s each on 4 vCPUs (Intel Xeon).", "r²SCAN relaxation of the glass in our DFT code, 6 runs (98 atoms): 283 to 910 s each on 16 vCPUs (AMD EPYC, Intel Xeon).", "levels of the glass in our DFT code, once with HSE06 and twice with dielectric-dependent PBE0, 6 runs (98 atoms): 601 to 1,090 s each on 16 vCPUs (Intel Xeon).", "melt and quench of the insulator on the channel with PET-MAD, 10 runs (226 atoms): 621 to 1,468 s each on 16 vCPUs (AMD EPYC, Intel Xeon).", "r²SCAN relaxation of the stack in our DFT code, 10 runs (226 atoms): 269 to 1,190 s each on 16 vCPUs (AMD EPYC, Intel Xeon)."]}